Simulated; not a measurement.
{"formula": "Rh2In2Ga", "space_group": "Immm", "property": "relaxed structure and formation energy", "method": {"name": "r²SCAN", "program": "dft", "known_error": "On alloys and other crystals with few anions or none in our tests, it missed measured formation enthalpies by 0.05 eV per atom and volumes by 1.5% on average. Its competing phases and elements may have used any of our builds. Put on one zero, their energies agreed within 0.13 meV per atom in nine of ten, but about one magnetic run in fifty ended in another state."}, "notes": ["A learned potential took the relaxation's first steps, and DFT finished it. No distortion of lower symmetry was looked for, except any that an order of spins or orbitals brings, so the crystal may be unstable against one.", "The hull is built from a list of measured and predicted phases of these elements, in the same method. Most of those were relaxed by a learned potential and then loosely by DFT, which in a few left the potential's cell as it was.", "In our tests the cohesive energies of 22 transition metals missed by 0.4 eV per atom on average, and a compound carries its elements' errors in proportion.", "The states at the Fermi level are averaged over about 0.1 eV.", "The formation energy is relative to fcc Rh, tetragonal In and α-Ga.", "Our list of phases has no other structure of this formula, so none was compared."], "structure": {"cell": {"a": 3.891, "b": 5.693, "c": 7.929}, "sites": [["Rh", "4g", 0, 0.2584, 0], ["In", "4i", 0, 0, 0.3034], ["Ga", "2b", 0, 0.5, 0.5]], "relaxed_in": "r²SCAN", "before_relaxation": {"source": "a calculated one from the Alexandria database", "space_group": "Immm", "cell": {"a": 3.936, "b": 5.738, "c": 8.011}, "sites": [["Rh", "4g", 0, 0.259, 0], ["In", "4i", 0, 0, 0.303], ["Ga", "2b", 0, 0.5, 0.5]]}}, "values": {"formation_energy_eV_per_atom": -0.517, "energy_above_hull_meV_per_atom": 40, "cohesive_energy_eV_per_atom": 4.22, "band_gap_eV": 0.0, "states_at_fermi_level_per_eV_per_atom": 0.37, "unenhanced_sommerfeld_coefficient_mJ_per_K2_per_mol_of_atoms": 0.87, "density_g_per_cm3": 9.55, "volume_Å3_per_atom": 17.57, "magnetic_order": "none", "dimensions_of_bonding": 3, "is_polar": false, "nearest_neighbours_Å": {"Rh–Ga": 2.44, "Rh–In": 2.82}, "neighbours": {"Rh": "2 Ga at 2.44 Å (106° apart), 2 Rh at 2.75 and 2.94 Å and 6 In (2 at 2.82 and 4 at 2.85 Å)", "In": "6 Rh (2 at 2.82 and 4 at 2.85 Å), 4 Ga (2 at 3.09 and 2 at 3.25 Å) and 1 In at 3.12 Å", "Ga": "4 Rh at 2.44 Å and 8 In (4 at 3.09 and 4 at 3.25 Å) [distorted icosahedron]"}, "shortest_distances_of_other_pairs_Å": {"Ga–Ga": 3.89}, "lowest_mixture_of_other_formulas": [{"formula": "Rh5InGa4", "space_group": "P4/mmm", "share_of_atoms": 0.5, "formation_energy_eV_per_atom": -0.693, "structure_is_from": "OQMD"}, {"formula": "RhIn3", "space_group": "P4_2/mnm", "share_of_atoms": 0.378, "formation_energy_eV_per_atom": -0.392, "structure_is_from": "the Materials Project"}, {"formula": "Rh5In6", "space_group": "P-3m1", "share_of_atoms": 0.122, "formation_energy_eV_per_atom": -0.512, "structure_is_from": "our own calculations"}], "energy_above_that_mixture_meV_per_atom": 40}, "notes_on_the_results": {"notes": ["No lower state came from starting with parallel spins."]}, "run_times": {"relaxation_and_ground_state": ["The learned potential PET-MAD, first guess at the structure, which DFT may not use (5 atoms): 11 s on 4 vCPUs (AMD EPYC).", "r²SCAN single point, 5 runs (5 atoms): from 5 s (96 k-points, spin-polarised) to 14 s (360 k-points, spin-polarised, light settings) on 4 vCPUs (AMD EPYC), summing to 46 s.", "r²SCAN relaxation (5 atoms, 576 k-points, 6 steps): 12 s on 4 vCPUs (AMD EPYC).", "r²SCAN single point with band energies (5 atoms, 576 k-points, bands at 356 k-points): 19 s on 4 vCPUs (AMD EPYC).", "Together these used 5.9 vCPU-minutes."]}}